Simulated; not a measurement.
{"material": "amorphous SiO₂/largely crystalline HfO₂ with an oxide layer of 50% Pb and 50% Sr", "family": "dipole layers between amorphous silica and largely crystalline hafnia", "design": {"dopant": "Sr", "codopant": "Pb", "share": 50}, "added_cations_1e14_per_cm2": {"Pb": 3.63, "Sr": 3.63}, "method": "Learned potentials made this structure. NEP89 quenched the two films, and PET-MAD relaxed them, and then, with every mass set to 25 u, melted the middle of the stack at 5000 K, held it at 3200 K for 4.5 ps, cooled it to 1400 K in 9 ps and then to 100 K, and relaxed it. r²SCAN at 500 eV (PAW, Γ point, dipole correction) then relaxed it for up to 12 steps, towards 0.12 eV/Å. Atoms tagged 0 stayed where the potentials put them, and those tagged 2 moved as one body. The undoped stacks' and crystalline oxides' values were calculated beforehand in the DFT code, with the same PAW files. A threshold shift is the vacuum step of a blank, which is the same stack with a layer of HfO₂, less this stack's.", "check_against_measurements": "This method missed its check: for six elements, differences between mean shifts were 0.32 V off, where 0.25 was allowed and predicting no change gives 0.44. That supports a large change's direction, and not its size. The other quantities are unchecked. No measured shift was compared for Pb. Measured with Sr alone, in other stacks: the most negative of five caps of unknown dose (Kirsch et al., Applied Physics Letters, 2008), whose shifts were 0.25 to 0.6 V in size (Sivasubramani et al., VLSI Symposium 2007).", "limits": "There is no silicon channel, gate metal or fixed charge, and the layer was put at the interface by hand. The potentials have no explicit long-range electrostatics. PET-MAD's energies favour large dipoles more than r²SCAN's do, so it probably exaggerates differences between layers. The slab's free faces can set its gap. The melt's height is fixed by an assumed volume for each oxide, which the added thickness mostly repeats.", "note": "This is one small glass. Its step scatters from glass to glass by 0.6 to 1.2 V, depending on the layer, so only the mean of many is a prediction. A state's shares are as the DFT code divides it among the atoms, and another division would give other shares.", "zero_of_the_shifts": "The blank only adds HfO₂ to HfO₂, which should shift nothing, yet its vacuum step lies 0.26 ± 0.05 V from that of the stack with no layer, for an unknown cause. So the zero of these shifts is unsure by about that much, and those from the blank were mostly more negative than the measured ones.", "threshold_shift_of_all_cells_V": {"mean": -1.064, "standard_error": 0.081, "cells": 126, "mean_from_the_stack_with_no_layer": -0.791}, "r2SCAN": {"vacuum_step_hafnia_less_silica_eV": -1.281, "slab_gap_eV": 3.633, "highest_filled_state_shares": {"Si": 0.04, "O": 0.71, "Hf": 0.0, "Pb": 0.25, "Sr": 0.0}, "lowest_empty_state_shares": {"Si": 0.02, "O": 0.45, "Hf": 0.15, "Pb": 0.32, "Sr": 0.05}, "threshold_shift_V": -0.092, "largest_force_left_eV_per_angstrom": 0.079, "dopants": {"Pb": {"effective_coordination_number": 2.98, "oxygen_bond_angstrom": 2.297, "share_of_its_oxygens_on_Si": 0.91, "share_of_its_oxygens_on_Hf": 0.18}, "Sr": {"effective_coordination_number": 5.72, "oxygen_bond_angstrom": 2.557, "share_of_its_oxygens_on_Si": 0.75, "share_of_its_oxygens_on_Hf": 0.45}}, "Si_O_Si_bridges": 39, "oxygens_on_one_Si": 18, "O_O_bonds": 0}, "structure_from_the_learned_potentials": {"cell_angstrom": [10.5, 10.5, 29.0], "elements": "Si Si Si O Si O Si O O O O Si Si Si Si O O Si O Si Si O O Si O Si O O Si O O Si O Si O Si Si O Si Si Si O O O O O O O O Si O O O O Si O O O O O O O O O O O O O O O O O O Hf Hf O O O O O O O O O Hf O O O O O O O O Hf O O O Hf O Hf O O Hf O Hf Hf Hf O O O Hf O O Hf Hf O O Hf O O Hf Hf O O O Hf Hf O O Hf Hf O Hf O O O O Hf Hf O O Hf O O O O Pb Sr O O O O Pb O Sr Pb Sr Pb Sr O", "tags": "1011110001110111010111011010011010000100011100000101010010010000010101112111121121112221222121112212112211222222221122221121211112112121121212211111111111111111", "positions_angstrom": [[4.418, 7.271, 10.409], [4.583, 10.281, 6.014], [6.582, 0.102, 16.382], [10.257, 0.3, 11.753], [1.341, 6.886, 16.337], [8.219, 3.841, 10.027], [7.96, 3.932, 8.399], [3.571, 0.845, 5.256], [2.392, 4.998, 7.518], [2.074, 2.038, 13.546], [5.761, 6.885, 9.559], [8.552, 7.972, 11.735], [2.43, 1.911, 5.773], [3.319, 10.071, 10.913], [2.815, 0.564, 13.656], [3.004, 0.607, 9.734], [4.439, 0.126, 7.616], [2.929, 3.423, 13.069], [9.932, 1.533, 7.272], [8.054, 3.436, 11.632], [8.73, 0.47, 11.165], [4.432, 6.674, 11.922], [4.771, 2.489, 8.794], [0.414, 9.357, 11.364], [1.781, 9.918, 14.078], [3.667, 1.329, 8.418], [3.159, 6.574, 9.609], [2.744, 3.464, 5.344], [8.448, 7.494, 6.57], [1.899, 6.92, 17.928], [4.33, 8.899, 10.444], [3.612, 7.319, 6.301], [4.293, 3.419, 13.949], [7.721, 10.218, 5.832], [0.664, 5.128, 5.652], [2.115, 6.365, 8.349], [6.062, 6.389, 8.039], [7.899, 1.712, 11.79], [2.249, 4.91, 5.893], [8.604, 1.15, 8.126], [9.87, 1.815, 5.668], [7.539, 0.33, 15.137], [0.106, 8.949, 9.82], [8.844, 7.136, 10.342], [9.361, 3.34, 5.331], [0.924, 1.578, 5.203], [7.606, 2.42, 7.941], [9.434, 7.773, 7.848], [8.337, 8.736, 5.53], [10.016, 7.531, 9.29], [4.711, 6.505, 7.179], [8.01, 9.525, 11.408], [7.852, 10.403, 7.445], [0.564, 8.346, 16.41], [9.651, 4.77, 6.074], [9.295, 4.494, 7.647], [0.681, 6.415, 9.102], [6.132, 10.405, 5.487], [3.072, 6.178, 5.244], [7.62, 7.203, 12.721], [4.128, 8.732, 5.714], [7.008, 7.414, 7.264], [8.808, 6.131, 5.74], [6.715, 4.896, 8.029], [2.352, 7.602, 7.31], [10.122, 8.26, 12.3], [8.712, 0.802, 5.089], [2.002, 9.277, 11.442], [2.51, 1.845, 7.4], [8.956, 0.82, 9.625], [1.938, 4.57, 13.682], [9.16, 3.857, 12.677], [8.65, 1.682, 23.838], [3.166, 6.918, 19.748], [8.454, 10.475, 19.742], [4.571, 10.396, 18.423], [6.546, 3.873, 12.106], [8.619, 3.433, 21.883], [0.585, 1.64, 16.238], [9.814, 10.384, 18.208], [0.965, 8.668, 23.911], [4.527, 8.592, 20.221], [7.259, 5.194, 20.137], [1.979, 5.202, 19.885], [4.774, 5.17, 22.368], [8.653, 8.675, 23.847], [8.617, 10.422, 21.891], [2.525, 7.02, 15.258], [5.894, 3.424, 22.071], [3.404, 1.675, 23.85], [8.622, 6.933, 21.882], [4.484, 1.746, 20.22], [0.649, 6.927, 22.082], [3.075, 3.412, 19.737], [4.474, 3.488, 18.232], [9.768, 5.101, 20.2], [3.405, 8.666, 23.838], [7.363, 6.924, 23.464], [1.8, 3.429, 18.05], [10.029, 5.179, 22.369], [7.25, 1.647, 20.004], [4.545, 6.923, 18.246], [7.358, 3.428, 23.464], [3.37, 6.904, 21.89], [8.406, 6.938, 19.779], [3.112, 10.412, 19.77], [10.03, 8.674, 22.381], [3.364, 10.427, 21.893], [3.365, 3.415, 21.884], [3.403, 5.162, 23.844], [10.03, 1.676, 22.376], [0.963, 1.677, 23.906], [0.96, 5.176, 23.902], [7.361, 10.426, 23.472], [5.804, 8.594, 18.495], [3.088, 3.443, 11.495], [0.642, 3.426, 22.085], [2.114, 10.422, 23.481], [6.214, 8.672, 23.895], [0.643, 10.424, 22.098], [8.42, 3.407, 19.773], [5.865, 5.2, 18.709], [6.208, 5.175, 23.893], [1.986, 1.657, 19.836], [8.65, 5.183, 23.835], [0.478, 5.076, 18.466], [5.783, 1.782, 18.591], [3.935, 0.658, 14.802], [7.281, 8.747, 19.873], [2.113, 6.918, 23.475], [0.505, 8.709, 18.54], [1.991, 8.604, 19.946], [4.773, 1.676, 22.374], [9.767, 8.745, 20.235], [6.211, 1.681, 23.897], [9.778, 1.664, 20.153], [7.026, 6.838, 18.217], [4.781, 8.67, 22.371], [0.553, 1.663, 18.272], [5.889, 10.425, 22.087], [1.864, 10.32, 18.075], [2.114, 3.422, 23.472], [5.895, 6.92, 22.073], [4.512, 5.188, 20.232], [5.669, 1.486, 16.54], [9.878, 6.918, 18.432], [6.074, 5.776, 13.368], [3.383, 2.702, 16.104], [3.772, 0.346, 12.282], [9.761, 3.413, 18.215], [5.79, 9.154, 16.452], [7.155, 0.075, 17.982], [10.196, 10.265, 15.178], [0.496, 5.5, 16.328], [10.462, 3.581, 14.652], [2.134, 6.69, 13.035], [3.296, 9.284, 16.152], [4.73, 4.082, 10.226], [5.965, 1.628, 13.615], [6.97, 3.511, 18.279]]}, "structure_after_r2SCAN": {"cell_angstrom": [10.5, 10.5, 29.0], "elements": "Si Si Si O Si O Si O O O O Si Si Si Si O O Si O Si Si O O Si O Si O O Si O O Si O Si O Si Si O Si Si Si O O O O O O O O Si O O O O Si O O O O O O O O O O O O O O O O O O Hf Hf O O O O O O O O O Hf O O O O O O O O Hf O O O Hf O Hf O O Hf O Hf Hf Hf O O O Hf O O Hf Hf O O Hf O O Hf Hf O O O Hf Hf O O Hf Hf O Hf O O O O Hf Hf O O Hf O O O O Pb Sr O O O O Pb O Sr Pb Sr Pb Sr O", "tags": "1011110001110111010111011010011010000100011100000101010010010000010101112111121121112221222121112212112211222222221122221121211112112121121212211111111111111111", "positions_angstrom": [[4.426, 7.27, 10.396], [4.583, 10.281, 6.014], [6.784, 0.142, 16.228], [10.285, 0.304, 11.744], [1.555, 6.906, 16.212], [8.241, 3.856, 10.014], [7.96, 3.932, 8.399], [3.571, 0.845, 5.256], [2.392, 4.998, 7.518], [2.143, 2.034, 13.471], [5.77, 6.876, 9.56], [8.559, 7.986, 11.727], [2.43, 1.911, 5.773], [3.334, 10.064, 10.878], [2.909, 0.581, 13.594], [2.991, 0.598, 9.712], [4.439, 0.126, 7.616], [2.959, 3.427, 12.97], [9.932, 1.533, 7.272], [8.084, 3.452, 11.609], [8.76, 0.477, 11.15], [4.44, 6.676, 11.909], [4.771, 2.489, 8.794], [0.43, 9.357, 11.349], [1.91, 9.913, 14.024], [3.667, 1.329, 8.418], [3.164, 6.572, 9.607], [2.744, 3.464, 5.344], [8.448, 7.494, 6.57], [2.123, 6.948, 17.793], [4.342, 8.894, 10.408], [3.612, 7.319, 6.301], [4.342, 3.454, 13.823], [7.721, 10.218, 5.832], [0.664, 5.128, 5.652], [2.115, 6.365, 8.349], [6.062, 6.389, 8.039], [7.943, 1.734, 11.758], [2.249, 4.91, 5.893], [8.604, 1.15, 8.126], [9.87, 1.815, 5.668], [7.705, 0.364, 14.958], [0.126, 8.944, 9.809], [8.857, 7.139, 10.344], [9.361, 3.34, 5.331], [0.924, 1.578, 5.203], [7.606, 2.42, 7.941], [9.434, 7.773, 7.848], [8.337, 8.736, 5.53], [10.023, 7.529, 9.287], [4.711, 6.505, 7.179], [8.028, 9.54, 11.393], [7.852, 10.403, 7.445], [0.781, 8.363, 16.285], [9.651, 4.77, 6.074], [9.295, 4.494, 7.647], [0.684, 6.41, 9.1], [6.132, 10.405, 5.487], [3.072, 6.178, 5.244], [7.606, 7.217, 12.7], [4.128, 8.732, 5.714], [7.008, 7.414, 7.264], [8.808, 6.131, 5.74], [6.715, 4.896, 8.029], [2.352, 7.602, 7.31], [10.128, 8.272, 12.291], [8.712, 0.802, 5.089], [2.019, 9.282, 11.423], [2.51, 1.845, 7.4], [8.992, 0.812, 9.612], [1.97, 4.575, 13.568], [9.174, 3.886, 12.662], [8.858, 1.721, 23.685], [3.384, 6.953, 19.599], [8.665, 10.512, 19.584], [4.788, 10.437, 18.276], [6.57, 3.867, 12.075], [8.828, 3.472, 21.73], [0.803, 1.699, 16.136], [10.026, 10.413, 18.051], [1.174, 8.707, 23.758], [4.748, 8.63, 20.064], [7.463, 5.229, 19.984], [2.193, 5.249, 19.757], [4.983, 5.209, 22.215], [8.862, 8.713, 23.694], [8.826, 10.46, 21.738], [2.735, 7.022, 15.127], [6.103, 3.462, 21.918], [3.613, 1.714, 23.697], [8.831, 6.971, 21.729], [4.704, 1.788, 20.066], [0.858, 6.965, 21.929], [3.299, 3.456, 19.596], [4.688, 3.522, 18.08], [9.971, 5.138, 20.053], [3.614, 8.704, 23.685], [7.572, 6.962, 23.311], [2.01, 3.472, 17.941], [10.238, 5.217, 22.216], [7.461, 1.682, 19.845], [4.76, 6.964, 18.085], [7.567, 3.467, 23.311], [3.579, 6.943, 21.737], [8.618, 6.977, 19.627], [3.333, 10.449, 19.623], [10.238, 8.712, 22.228], [3.573, 10.466, 21.74], [3.574, 3.453, 21.731], [3.612, 5.2, 23.691], [10.239, 1.715, 22.223], [1.172, 1.715, 23.753], [1.169, 5.215, 23.749], [7.57, 10.464, 23.319], [6.021, 8.625, 18.341], [3.102, 3.408, 11.395], [0.851, 3.465, 21.932], [2.323, 10.46, 23.328], [6.423, 8.71, 23.742], [0.852, 10.462, 21.945], [8.627, 3.444, 19.617], [6.083, 5.235, 18.556], [6.417, 5.213, 23.74], [2.21, 1.694, 19.698], [8.859, 5.221, 23.682], [0.696, 5.111, 18.343], [5.997, 1.824, 18.432], [4.045, 0.695, 14.722], [7.495, 8.795, 19.713], [2.322, 6.956, 23.322], [0.725, 8.744, 18.404], [2.21, 8.632, 19.805], [4.982, 1.714, 22.22], [9.978, 8.784, 20.083], [6.42, 1.72, 23.744], [9.989, 1.702, 20.001], [7.248, 6.876, 18.068], [4.99, 8.708, 22.218], [0.765, 1.696, 18.155], [6.098, 10.464, 21.934], [2.077, 10.358, 17.942], [2.322, 3.461, 23.319], [6.104, 6.959, 21.92], [4.728, 5.222, 20.075], [5.871, 1.529, 16.381], [10.096, 6.952, 18.299], [6.09, 5.755, 13.339], [3.495, 2.727, 15.998], [3.842, 0.343, 12.22], [9.969, 3.454, 18.07], [5.993, 9.196, 16.309], [7.38, 0.129, 17.815], [10.372, 10.3, 15.119], [0.701, 5.528, 16.215], [10.522, 3.628, 14.604], [2.17, 6.699, 12.933], [3.499, 9.285, 16.039], [4.756, 4.086, 10.2], [6.049, 1.65, 13.534], [7.192, 3.552, 18.114]]}, "run_times": ["melt and quench of 2 cells with the learned potential PET-MAD, 64 runs (160 atoms): 3,573 to 6,079 s each on 4 vCPUs (AMD EPYC, Intel Xeon).", "r²SCAN relaxation, 128 runs (160 atoms): 104 to 586 s each on 16 vCPUs (AMD EPYC, Intel Xeon).", "HSE06 single point, 4 runs (160 atoms): 405 to 635 s each on 16 vCPUs (AMD EPYC)."]}